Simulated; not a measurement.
{"formula": "Co4Au2Si7", "space_group": "C2/m", "property": "electric field gradients and quadrupole couplings", "method": {"name": "r²SCAN", "program": "dft", "known_error": "These runs use's own PAW data, which differ from the ground state's."}, "notes": ["The gradients are for atoms at rest. Vzz is the tensor's principal value of largest size. A coupling is the size of eQVzz/h, for the isotope's tabulated quadrupole moment Q (Stone, IAEA, INDC(NDS)-0833, 2021). A site's number counts its element's sites in the structure's order.", "Spin–orbit coupling is left out, which can move the gradients at and beside Au. In our tests it moved some heavy elements' by next to nothing, and Bi's in Bi₂Se₃ by over half.", "The remaining notes are on the crystal's structure and ground state.", "r²SCAN puts the magnetic metals Cr, Fe and Co too low in energy beside many of their compounds, so one that has been made can seem unstable, most of all where that element is among its competing phases."], "caution": "Some of these results are doubtful; see the notes after them.", "values": {"sites": {"Co1": {"Vzz_1e21_V_per_m2": -2.3, "asymmetry": 0.99, "isotope": "59Co", "quadrupole_coupling_size_MHz": 23.3, "highest_NQR_line_MHz": 4.47}, "Co2": {"Vzz_1e21_V_per_m2": -1.41, "asymmetry": 0.9, "isotope": "59Co", "quadrupole_coupling_size_MHz": 14.3, "highest_NQR_line_MHz": 2.8}, "Au": {"Vzz_1e21_V_per_m2": -31.7, "asymmetry": 0.9, "Vzz_axis": "towards a neighbouring Co", "isotope": "197Au", "quadrupole_coupling_size_MHz": 419, "highest_NQR_line_MHz": 236}, "Si1": {"Vzz_1e21_V_per_m2": 9.05, "asymmetry": 0.82}, "Si2": {"Vzz_1e21_V_per_m2": -1.24, "asymmetry": 0.41}, "Si3": {"Vzz_1e21_V_per_m2": 1.9, "asymmetry": 0.92}, "Si4": {"Vzz_1e21_V_per_m2": 4.43, "asymmetry": 0.52}}}, "structure": {"cell": {"a": 12.68, "b": 3.702, "c": 7.91, "beta": 108.67}, "sites": [["Co", "4i", 0.1603, 0, 0.5856], ["Co", "4i", 0.5004, 0, 0.8382], ["Au", "4i", 0.3071, 0, 0.9021], ["Si", "2a", 0, 0, 0], ["Si", "4i", 0.0051, 0, 0.3395], ["Si", "4i", 0.3454, 0, 0.5904], ["Si", "4i", 0.3478, 0, 0.2463]], "relaxed_in": "r²SCAN", "starting_structure": "a guess, made by putting other elements into another crystal's structure, and relaxing or resizing it with learned potentials"}, "ground_state": {"method": "r²SCAN", "program": "dft", "energy_above_hull_meV_per_atom": 72, "magnetic_order": "none"}, "notes_on_the_results": {"notes": ["By Löwdin's projections in the DFT code, Au's d orbitals hold 9.58 electrons, and dxy + dx²−y² − (dxz + dyz)/2 − dz² is +0.07, with z along the axis of Vzz. These counts move charge from anions to cations, so they compare only between sites with like neighbours, and to about 0.03 electron. A positive imbalance makes Vzz more positive, but uneven p orbitals, which aren't counted, often outweigh it.", "The gradient at Au is less sure than the known error says. Those of linear gold(I) were 11 to 38% too small, and those of square-planar gold(III) up to 1.9 mm/s off, most of all where the measured one is near zero.", "At Co1, Co2, Si1, Si2, Si3 and Si4, a coarser mesh of k-points may change the gradient by up to a quarter, or by 0.04 × 10²¹ V/m² where it is small.", "Where the asymmetry is near 1, Vzz's sign and axis say little."]}, "run_times": {"this_property": ["r²SCAN single point with electric field gradients (13 atoms, 1,152 k-points): 68 s on 4 vCPUs (Intel Xeon).", "r²SCAN single point with electric field gradients on a coarser k-mesh as a check (13 atoms, 525 k-points): 40 s on 4 vCPUs (Intel Xeon).", "r²SCAN single point (13 atoms, 525 k-points): 19 s on 16 vCPUs (AMD EPYC).", "Together these used 12 vCPU-minutes."]}}